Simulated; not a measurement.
{"formula": "CeBS3", "space_group": "Pna2_1", "property": "magnetic ground state among collinear orders", "method": {"name": "r²SCAN", "program": "dft", "known_error": "On compounds of Ce, Yb and the actinides in our tests, it told rightly whether a magnet has a net moment or is an antiferromagnet in 29 of 41, and gave moments to 30 of 43 that have no magnetic order."}, "notes": ["The moments are spins alone, and a site's is that within a sphere whose radius is about 0.4 of its atom's shortest bond.", "r²SCAN leaves the 4f electron of trivalent Ce at the Fermi level, which can make an insulator a metal. A partly filled 4f shell has several states in r²SCAN, and a calculation can end in one that is up to 0.1 eV per atom above the lowest.", "The moment on Ce is the spin alone, without the orbital moment, which opposes the spin and is usually larger."], "caution": "Some of these results are doubtful; see the notes after them.", "values": {"magnetic_order": "ferromagnetic", "kind_of_order_is_decided_in_this_method": true, "net_moment_μB_per_formula_unit": 1.0, "magnetisation_T": 0.11, "site_moments_μB": {"Ce": 0.99}, "list_of_orders": [{"order": "parallel spins", "energy_meV_per_magnetic_atom": 0}, {"order": "spins opposed in half of the Ce–Ce pairs at 4.39 Å, half at 4.91 Å, half at 5.79 Å and all at 6.02 Å", "energy_meV_per_magnetic_atom": 0.1}, {"order": "spins opposed in half of the Ce–Ce pairs at 4.39 Å, none at 4.91 Å, half at 5.79 Å and all at 6.02 Å", "energy_meV_per_magnetic_atom": 0.3}, {"order": "spins opposed in all of the Ce–Ce pairs at 4.39 Å, half at 4.91 Å, half at 5.79 Å and none at 6.02 Å", "energy_meV_per_magnetic_atom": 0.5}]}, "structure": {"cell": {"a": 7.687, "b": 6.023, "c": 8.979}, "sites": [["Ce", "4a", 0.115, 0.0733, 0], ["B", "4a", 0.147, 0.5953, 0.1711], ["S", "4a", 0.0023, 0.5941, 0.0132], ["S", "4a", 0.2029, 0.8658, 0.7024], ["S", "4a", 0.1721, 0.835, 0.2931]], "relaxed_in": "r²SCAN", "starting_structure": "a measured one from the Crystallography Open Database"}, "ground_state": {"method": "r²SCAN", "program": "dft", "energy_above_hull_meV_per_atom": 0}, "notes_on_the_results": {"notes": ["By their coarse meshes of k-points, the list's energies can be several meV off.", "The pairs that S bridges at over 140° are Ce–S–Ce at 5.79 Å (152 to 156°) and 6.02 Å (148°).", "This is the lowest state found from 14 collinear starts. The list's distances and energies, per Ce, are from rougher runs with fewer k-points, on the structure relaxed from parallel spins. With the full k-points, and relaxed only where that promised a gain, the best other state lies 2.1 meV per Ce higher. The list leaves out further states, from +0.7 up.", "Beside the open 4f shell of trivalent Ce, the gap in r²SCAN usually opens at the 4f levels, and one of this size was typically a third of HSE06's in our tests."]}}